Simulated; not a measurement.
{"formula": "Mg3FeAl8Si10O36", "space_group": "C2", "property": "magnetic ground state among collinear orders", "method": {"name": "r²SCAN+U (U = 2.5 eV on Fe)", "program": "dft", "known_error": "On oxides and halides with a U in our tests, it told rightly whether a magnet has a net moment or is an antiferromagnet in 158 of 184, missed measured ordered moments by 0.3 μB on average, and gave an order to 10 of 11 that really have none. Its competing phases and elements may have used any of our builds. Put on one zero, their energies agreed within 0.13 meV per atom in nine of ten, but about one magnetic run in fifty ended in another state."}, "notes": ["The moments are spins alone, and a site's is that within a sphere whose radius is about 0.4 of its atom's shortest bond.", "In our tests on oxides, the gap in r²SCAN with a U missed measured ones by 0.5 eV on average, and was about as often too wide as too narrow."], "caution": "Some of these results are doubtful; see the notes after them.", "structure": {"cell": {"a": 9.755, "b": 17.137, "c": 9.352, "beta": 89.9}, "sites": [["Mg", "2a", 0, 0.0002, 0], ["Mg", "2a", 0, 0.3251, 0], ["Mg", "2b", 0, 0.3253, 0.5], ["Fe", "2b", 0, -0.0002, 0.5], ["Al", "4c", 0.1917, 0.2133, 0.7506], ["Al", "4c", 0.1923, 0.1122, 0.2495], ["Al", "4c", 0.247, 0.412, 0.5005], ["Al", "4c", 0.2508, 0.4122, 1.0003], ["Si", "2a", 0, 0.1627, 0], ["Si", "2b", 0, 0.1645, 0.5], ["Si", "4c", 0.0789, 0.4699, 0.7518], ["Si", "4c", 0.0779, 0.8543, 0.2496], ["Si", "4c", 0.236, 0.5274, 0.2486], ["Si", "4c", 0.2378, 0.7979, 0.7497], ["O", "4c", 0.0773, 0.4998, 0.2438], ["O", "4c", 0.0803, 0.8278, 0.7485], ["O", "4c", 0.0831, 0.1004, 0.0993], ["O", "4c", 0.083, 0.2263, 0.6002], ["O", "4c", 0.0838, 0.2252, 0.9016], ["O", "4c", 0.0864, 0.1026, 0.4031], ["O", "4c", 0.1006, 0.415, 0.61], ["O", "4c", 0.1039, 0.4147, 0.8922], ["O", "4c", 0.1023, 0.9097, 0.1091], ["O", "4c", 0.1055, 0.9073, 0.3928], ["O", "4c", 0.1876, 0.539, 0.7502], ["O", "4c", 0.1835, 0.7838, 0.2473], ["O", "4c", 0.1895, 0.3362, 0.1089], ["O", "4c", 0.188, 0.3354, 0.392], ["O", "4c", 0.1889, 0.9888, 0.8917], ["O", "4c", 0.1972, 0.9887, 0.6077], ["O", "4c", 0.2514, 0.6189, 0.2497], ["O", "4c", 0.2478, 0.706, 0.7515]], "relaxed_in": "r²SCAN+U (U = 2.5 eV on Fe)", "starting_structure": "a calculated one from the Materials Project"}, "values": {"magnetic_order": "ferromagnetic", "kind_of_order_is_decided_in_this_method": false, "net_moment_μB_per_formula_unit": 4.0, "magnetisation_T": 0.06, "site_moments_μB": {"Fe": 3.52}}, "ground_state": {"method": "r²SCAN+U", "program": "dft", "energy_above_hull_meV_per_atom": 3}, "notes_on_the_results": {"notes": ["The magnetic order is undecided, since the lowest states are too close to rank with confidence. One of them has opposed spins and no net moment, and the values are for another. The spins lie 9.4 Å or more apart and hardly couple, so they would be paramagnetic at all but the lowest temperatures.", "This is the lowest state found from seven collinear starts. With the full k-points, and relaxed only where that promised a gain, the best other state, in which the share of Fe–Fe pairs that are opposed is all at 9.35 Å, none at 9.75 Å and all at 9.86 Å, lies within 0.1 meV per Fe of it.", "The electrons with a U may settle in several states, and this is the lowest that a search found in this cell."]}}